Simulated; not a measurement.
{"material": "Tl(0001) on CaF₂(110) (fluorite structure)", "family": "metal films on oxides and halides", "design": {"metal": "Tl(0001)", "substrate": "CaF2(110)"}, "interface": "Tl(0001) on CaF₂(110) (fluorite structure)", "metal_structure": "hcp", "model": "A clean film on a clean face, at 0 K. It is strained to a common cell with at least six of its atoms to a layer, and never to a smaller one or a multiple of that, even where the two lattices match, so it usually meets the face at many different sites. The work of adhesion is the work to part them, or twice the metal's surface energy if that is less. The contact angle follows from it by the Young–Dupré equation.", "method": "r²SCAN+rVV10 with PAW at 450 eV, in the DFT code. The learned potential PET-MAD searched for the face's reconstruction and the film's placing, and DFT relaxed the lowest that it found, with the ceramic's lower half held and the film's outer layers rigid. There is no dipole correction. Each material's crystal and surface energy, and an insulator's band edges, were calculated once beforehand, and aren't among this design's timed runs.", "check_against_measurements": {"summary": "The work of adhesion was compared with published wetting, mostly read at second hand (Harding 1970, Ogino 1973, Li 1992, Gladkikh 2015, and others). Nearly all is of liquid drops, whose works were divided by 0.78, the median ratio of the liquids' measured tensions to the calculated surface energies. On 46 pairs, changes were 0.73 J/m² off, against 0.84 for predicting none, but changes of substrate alone were no better than predicting none, and Fe, Co and Ni on silica came out about 1 J/m² too low. So the least change is supported only for a change of metal. A single contact angle, fitted to all pairs, does better, at 0.60. Pairs that reacted in the laboratory were left out, though some are allowed here, such as Ti on MgO. The angle was not scored, and the height and the barrier are unchecked. Three pairs that were found later, on Y₂O₃ and BaTiO₃, were missed by 0.4 to 0.6 J/m², and leave those figures nearly as they are. Only 16 of the listed crystals were compared, so the rest are unchecked, as are films of Sb, Bi and compounds.", "properties": {"work of adhesion": {"bar": "missed, with an error in a change of 0.73 J/m² where at most 0.45 was allowed, and 73% of signs right where 80% were needed", "least_change_taken_as_resolved": "0.8 J/m²"}}, "failed": {"a work of adhesion's change between two substrates": "an error in a change of 0.68 J/m², against a bar of 0.45 and 0.60 for predicting no change"}}, "work_of_adhesion_J_per_m2": 0.39, "work_to_part_J_per_m2": 0.39, "work_to_part_before_sides_relax_J_per_m2": 0.45, "work_to_part_by_PET_MAD_J_per_m2": 0.32, "given_back_as_sides_relax_J_per_m2": {"film": 0.05, "ceramic": 0.01}, "contact_angle_degrees": 99, "metal_surface_energy_J_per_m2": 0.47, "ceramic_surface_energy_mean_of_both_faces_J_per_m2": 0.86, "first_layer_above_highest_ceramic_atom_angstrom": 2.95, "first_layer_to_nearest_ceramic_atom": {"Tl–F": {"least_angstrom": 2.82, "mean_angstrom": 3.31, "film_atoms": 10, "film_atoms_near_the_least": 5, "near_means_within_angstrom": 0.35}, "Tl–Ca": {"least_angstrom": 3.45, "mean_angstrom": 3.7, "film_atoms": 10, "film_atoms_near_the_least": 6, "near_means_within_angstrom": 0.35}}, "in_the_top_angstrom_of_a_cell_of_the_bare_face": "2 F and 1 Ca", "area_angstrom2": 103.7, "film_principal_strains": [0.0389, -0.053], "angle_as_laid_between_film_shortest_in_plane_bond_and_face_shortest_repeat_degrees": 8.9, "k_mesh": [4, 2, 1], "electron_barrier_with_HSE06_edges_eV": 3.73, "ceramic_HSE06_gap_on_its_mesh_eV": 9.53, "barrier_range_over_the_middle_atoms_eV": 0.21, "barrier_definition": "The bulk's HSE06 conduction edge, lined up on the electrostatic potential at the slab's middle atoms, less the slab's r²SCAN+rVV10 Fermi level. The range is the span of those atoms' line-ups. That span is between single sites of a thin, relaxed slab, and isn't the mean's error. In 173 test designs the innermost atoms alone moved the mean by at most about 0.25 eV.", "bulk_HSE06_and_r2SCAN_edges_seconds_on_16_CPUs": 4, "structure_relaxed_by_PET_MAD": {"cell_angstrom": [[3.83, 5.416, 0.0], [-11.489, 10.832, 0.0], [0.0, 0.0, 30.194]], "elements": ["F", "F", "F", "F", "F", "F", "F", "F", "F", "F", "Ca", "Ca", "Ca", "Ca", "Ca", "F", "F", "F", "F", "F", "F", "F", "F", "F", "F", "Ca", "Ca", "Ca", "Ca", "Ca", "F", "F", "F", "F", "F", "F", "F", "F", "F", "F", "Ca", "Ca", "Ca", "Ca", "Ca", "F", "F", "F", "F", "F", "F", "F", "F", "F", "F", "Ca", "Ca", "Ca", "Ca", "Ca", "F", "F", "F", "F", "F", "F", "F", "F", "F", "F", "Ca", "Ca", "Ca", "Ca", "Ca", "Tl", "Tl", "Tl", "Tl", "Tl", "Tl", "Tl", "Tl", "Tl", "Tl", "Tl", "Tl", "Tl", "Tl", "Tl", "Tl", "Tl", "Tl", "Tl", "Tl", "Tl", "Tl", "Tl", "Tl", "Tl", "Tl", "Tl", "Tl", "Tl", "Tl", "Tl", "Tl", "Tl", "Tl", "Tl", "Tl", "Tl", "Tl", "Tl", "Tl"], "positions_angstrom": [[-9.575, 9.543, 5.501], [-1.915, 9.543, 5.501], [-5.745, 9.543, 5.501], [1.915, 4.127, 5.501], [-1.915, 4.127, 5.501], [-5.745, 12.127, 5.5], [-1.915, 6.711, 5.5], [-5.745, 6.711, 5.5], [-9.575, 12.127, 5.5], [1.915, 6.711, 5.5], [-7.66, 10.835, 5.657], [-3.83, 5.419, 5.657], [-3.83, 10.835, 5.657], [-0.0, 0.002, 5.657], [-0.0, 5.419, 5.657], [-7.66, 12.195, 7.443], [-3.83, 6.778, 7.443], [-3.83, 12.195, 7.443], [-0.0, 1.362, 7.443], [-0.0, 6.778, 7.443], [-7.66, 14.891, 7.443], [-3.83, 9.474, 7.443], [-7.66, 9.474, 7.443], [-0.0, 4.058, 7.443], [-3.83, 4.058, 7.443], [-5.745, 13.542, 7.361], [-1.915, 8.126, 7.361], [-5.745, 8.126, 7.361], [1.915, 2.71, 7.361], [-1.915, 2.71, 7.361], [-9.574, 9.478, 9.341], [-1.915, 9.478, 9.341], [-5.745, 9.478, 9.341], [1.915, 4.062, 9.341], [-1.915, 4.062, 9.341], [-5.745, 12.186, 9.341], [-1.915, 6.77, 9.341], [-5.745, 6.77, 9.341], [-9.574, 12.186, 9.341], [1.915, 6.77, 9.341], [-7.66, 10.832, 9.342], [-3.83, 5.416, 9.342], [-3.83, 10.832, 9.342], [0.0, 0.0, 9.342], [0.0, 5.416, 9.342], [-7.657, 12.185, 11.295], [-3.841, 6.772, 11.283], [-3.834, 12.18, 11.292], [0.02, 1.36, 11.283], [0.001, 6.783, 11.275], [-7.658, 14.892, 11.293], [-3.842, 9.463, 11.272], [-7.665, 9.469, 11.287], [0.01, 4.065, 11.292], [-3.813, 4.05, 11.275], [-5.745, 13.536, 11.274], [-1.917, 8.124, 11.287], [-5.751, 8.119, 11.273], [1.921, 2.711, 11.274], [-1.904, 2.706, 11.274], [-9.575, 9.502, 13.275], [-1.907, 9.522, 13.23], [-5.75, 9.492, 13.272], [1.922, 4.098, 13.277], [-1.89, 4.094, 13.274], [-5.738, 12.142, 13.278], [-1.928, 6.716, 13.263], [-5.758, 6.73, 13.277], [-9.559, 12.159, 13.288], [1.933, 6.74, 13.245], [-7.653, 10.815, 13.086], [-3.833, 5.4, 13.058], [-3.829, 10.791, 13.071], [0.008, 0.016, 13.082], [0.01, 5.453, 13.07], [-0.786, 9.64, 16.402], [-2.662, 6.993, 16.147], [-6.001, 7.747, 15.739], [-4.074, 10.367, 16.567], [-7.669, 10.698, 16.614], [-11.327, 10.97, 16.603], [-5.796, 13.457, 15.684], [-9.456, 13.677, 15.676], [-1.501, 3.207, 15.783], [0.492, 5.962, 16.582], [0.526, 8.175, 19.154], [-1.539, 5.48, 19.116], [-4.886, 6.246, 19.056], [-2.803, 8.83, 19.203], [-6.168, 9.46, 19.21], [-9.669, 9.988, 19.215], [-4.427, 12.328, 19.079], [-7.862, 12.814, 19.064], [-11.347, 13.224, 19.068], [-9.394, 15.83, 19.238], [-0.832, 9.444, 21.936], [-2.747, 6.736, 21.936], [-6.194, 7.278, 21.936], [-4.279, 9.986, 21.936], [-7.726, 10.527, 21.936], [-11.173, 11.069, 21.936], [-5.811, 13.235, 21.936], [-9.258, 13.777, 21.936], [-1.215, 3.486, 21.936], [0.7, 6.194, 21.936], [0.827, 8.18, 24.694], [-1.088, 5.472, 24.694], [-4.534, 6.014, 24.694], [-2.619, 8.722, 24.694], [-6.066, 9.263, 24.694], [-9.513, 9.805, 24.694], [-4.151, 11.972, 24.694], [-7.598, 12.513, 24.694], [-11.045, 13.055, 24.694], [-9.13, 15.763, 24.694]]}, "structure_relaxed_by_DFT": {"cell_angstrom": [[3.83, 5.416, 0.0], [-11.489, 10.832, 0.0], [0.0, 0.0, 30.194]], "elements": ["F", "F", "F", "F", "F", "F", "F", "F", "F", "F", "Ca", "Ca", "Ca", "Ca", "Ca", "F", "F", "F", "F", "F", "F", "F", "F", "F", "F", "Ca", "Ca", "Ca", "Ca", "Ca", "F", "F", "F", "F", "F", "F", "F", "F", "F", "F", "Ca", "Ca", "Ca", "Ca", "Ca", "F", "F", "F", "F", "F", "F", "F", "F", "F", "F", "Ca", "Ca", "Ca", "Ca", "Ca", "F", "F", "F", "F", "F", "F", "F", "F", "F", "F", "Ca", "Ca", "Ca", "Ca", "Ca", "Tl", "Tl", "Tl", "Tl", "Tl", "Tl", "Tl", "Tl", "Tl", "Tl", "Tl", "Tl", "Tl", "Tl", "Tl", "Tl", "Tl", "Tl", "Tl", "Tl", "Tl", "Tl", "Tl", "Tl", "Tl", "Tl", "Tl", "Tl", "Tl", "Tl", "Tl", "Tl", "Tl", "Tl", "Tl", "Tl", "Tl", "Tl", "Tl", "Tl"], "positions_angstrom": [[-9.575, 9.543, 5.501], [-1.915, 9.543, 5.501], [-5.745, 9.543, 5.501], [1.915, 4.127, 5.501], [-1.915, 4.127, 5.501], [-5.745, 12.127, 5.5], [-1.915, 6.711, 5.5], [-5.745, 6.711, 5.5], [-9.575, 12.127, 5.5], [1.915, 6.711, 5.5], [-7.66, 10.835, 5.657], [-3.83, 5.419, 5.657], [-3.83, 10.835, 5.657], [-0.0, 0.002, 5.657], [-0.0, 5.419, 5.657], [-7.66, 12.195, 7.443], [-3.83, 6.778, 7.443], [-3.83, 12.195, 7.443], [-0.0, 1.362, 7.443], [-0.0, 6.778, 7.443], [-7.66, 14.891, 7.443], [-3.83, 9.474, 7.443], [-7.66, 9.474, 7.443], [-0.0, 4.058, 7.443], [-3.83, 4.058, 7.443], [-5.745, 13.542, 7.361], [-1.915, 8.126, 7.361], [-5.745, 8.126, 7.361], [1.915, 2.71, 7.361], [-1.915, 2.71, 7.361], [-9.574, 9.478, 9.341], [-1.915, 9.478, 9.341], [-5.745, 9.478, 9.341], [1.915, 4.062, 9.341], [-1.915, 4.062, 9.341], [-5.745, 12.186, 9.341], [-1.915, 6.77, 9.341], [-5.745, 6.77, 9.341], [-9.574, 12.186, 9.341], [1.915, 6.77, 9.341], [-7.66, 10.832, 9.342], [-3.83, 5.416, 9.342], [-3.83, 10.832, 9.342], [0.0, 0.0, 9.342], [0.0, 5.416, 9.342], [-7.657, 12.182, 11.258], [-3.837, 6.766, 11.249], [-3.835, 12.176, 11.259], [0.012, 1.357, 11.251], [0.008, 6.776, 11.247], [-7.656, 14.891, 11.256], [-3.837, 9.462, 11.242], [-7.667, 9.467, 11.25], [0.009, 4.062, 11.255], [-3.822, 4.05, 11.242], [-5.745, 13.534, 11.301], [-1.916, 8.119, 11.306], [-5.75, 8.117, 11.302], [1.92, 2.707, 11.3], [-1.907, 2.707, 11.3], [-9.578, 9.511, 13.199], [-1.912, 9.526, 13.167], [-5.754, 9.509, 13.187], [1.921, 4.106, 13.189], [-1.904, 4.106, 13.18], [-5.742, 12.132, 13.198], [-1.919, 6.706, 13.173], [-5.75, 6.714, 13.187], [-9.561, 12.143, 13.201], [1.933, 6.728, 13.189], [-7.656, 10.812, 13.073], [-3.834, 5.399, 13.052], [-3.83, 10.794, 13.066], [0.006, 0.008, 13.073], [0.009, 5.438, 13.064], [-0.702, 9.52, 16.327], [-2.721, 6.972, 16.095], [-6.102, 7.654, 15.822], [-4.074, 10.216, 16.496], [-7.641, 10.659, 16.519], [-11.243, 10.946, 16.52], [-5.777, 13.412, 15.725], [-9.362, 13.653, 15.721], [-1.374, 3.122, 15.803], [0.517, 5.927, 16.451], [0.581, 8.106, 18.94], [-1.535, 5.416, 18.864], [-4.878, 6.169, 18.848], [-2.774, 8.737, 19.001], [-6.148, 9.374, 18.993], [-9.622, 9.956, 19.015], [-4.403, 12.274, 18.878], [-7.809, 12.816, 18.856], [-11.281, 13.238, 18.857], [-9.349, 15.824, 19.002], [-0.877, 9.526, 21.574], [-2.792, 6.818, 21.574], [-6.239, 7.36, 21.574], [-4.324, 10.068, 21.574], [-7.771, 10.61, 21.574], [-11.218, 11.151, 21.574], [-5.856, 13.318, 21.574], [-9.303, 13.859, 21.574], [-1.26, 3.568, 21.574], [0.655, 6.277, 21.574], [0.782, 8.262, 24.332], [-1.133, 5.554, 24.332], [-4.579, 6.096, 24.332], [-2.664, 8.804, 24.332], [-6.111, 9.346, 24.332], [-9.558, 9.887, 24.332], [-4.196, 12.054, 24.332], [-7.643, 12.595, 24.332], [-11.09, 13.137, 24.332], [-9.175, 15.845, 24.332]]}, "run_times": ["search of a film's placings with PET-MAD (115 atoms): 83 s on 16 vCPUs (AMD EPYC).", "r²SCAN+rVV10 relaxation of a slab, 5 runs (40 to 115 atoms): 40 to 337 s each on 16 vCPUs (AMD EPYC, Intel Xeon).", "r²SCAN+rVV10 levels of a slab (115 atoms): 96 s on 16 vCPUs (Intel Xeon)."]}